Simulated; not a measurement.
{"film": "amorphous In–Ga–Zn oxide (In:Ga:Zn = 1:3:6)", "defect": "an oxygen vacancy", "series": "Oxygen vacancies in amorphous In–Ga–Zn oxide (In:Ga:Zn = 1:3:6), from site to site", "method": "Plane-wave PAW DFT in our DFT code, at the one k-point (¼, ¼, ¼) and at the film's own fixed lattice. r²SCAN found the structures, with the middle of a smooth cutoff at 330 eV in the searches and then at 540 eV. HSE06, DD-PBE0 and HISS are single points at those structures, at 510 eV. DD-PBE0 has 1/ε∞ = 0.288 of exact exchange, by the film's calculated ε∞, and HISS is a double range-separated hybrid. An even number of electrons was relaxed without spin, and then tested for a lower magnetic state in r²SCAN, but in the hybrids only at saddles with a narrow gap. \"HSE06, relaxed\" is no single point, but has each structure converged again in HSE06. At each charge DFT relaxed starting structures about the site, and for a full shell that stayed there a learned potential proposed more. The lowest form at the site was taken, which needn't be the lowest in the cell. Where hops were searched, it then settled, step by step, into any lower minimum that it reaches with its electrons kept, either over less than 0.2 eV or, if that minimum is no hop away, by a way no higher than its lowest hop. Values are for the settled form unless they say otherwise. A vacancy lies at that O site of the perfect film which is left over when all O are matched to those by the least movement, so it can move while trapped electrons stay on some of the same metals. An ionised one often settles at another site, and its main level then includes that move. Annealing, which wasn't done, would let an ionised one find lower sites and the glass close up further about it, and so raise its levels. A formation energy has the Fermi level at the conduction edge, counts O from ½O₂ and H from ½H₂ at rest, and has Kumagai and Oba's correction for a charge's images. A level (q/q′) is the Fermi level at which those charges tie. Levels are counted from the same method's conduction edge in the perfect cell, with its atoms at rest, so a negative one is in the gap and a positive one in the band. That edge is at Γ, from a 2×2×2 mesh. Electrons that spread over more than a quarter of the atoms are the band's, and give no value. Atoms' shares and charges, lengths and harmonic wavenumbers are r²SCAN's. A free energy adds the ideal gas and three modes for each atom that comes or goes, and no other change in the film's vibrations or edges. To see whether the glass itself had relaxed, each full shell's form was undone, with any missing O put back in the best of up to 25 holes. A form one hop away wasn't, and may include such a gain. It's the end of one of the lowest few hops, and others may end lower. In, Ga and Zn count as bonded to O within 2.65, 2.35 and 2.5 Å, and to H within 2.45, 2.2 and 2.25. A bond to O is broken or made if it passes that by 0.15 Å on both sides. Coordinates are in Å from the O, the vacant site, the H or the middle of two H.", "film's_making": "The film is modelled by 8 cubic, periodic and stoichiometric cells of 154 atoms, with no surface and no hydrogen of their own. A learned potential cooled each from a melt, at 10 K/ps from 1,900 to 700 K, at no pressure. r²SCAN relaxed the cells to zero pressure, though a cube keeps a shear stress of about 1 GPa, and aged them: it put a vacancy (neutral, and +2) or a proton at each O, or a hydride beside each metal atom, relaxed, undid that and relaxed again, and kept any form that was over 0.04 eV lower with no O–O or metal–metal bond. A wider search can still find lower ones. A sputtered or ALD film isn't made so, and its structure may differ.", "known_errors": "At 34 sites r²SCAN's search was repeated with twice the effort and another seed. Of their 60 forms, 49 kept their energy within 0.05 eV. Seven came out lower, by up to 0.4 eV (about 30% of r²SCAN's gap), and four higher, by up to 0.75. Forms in five compositions were relaxed again in cells eight times as large, in r²SCAN at the lower cutoff and with no new search. Some bare vacancies then gave their electrons to the band, and fell by 0.4 to 1.5 eV (30% of r²SCAN's gap or more), so the small cell can hold forms that a film wouldn't. They were all three neutral ones whose filled level lay within 0.3 eV of the conduction edge, three of 13 from there to 0.7, and seven of nine at +1 within 0.6, but none of 13 deeper forms. With electrons kept at the defect, 39 levels moved by 0.05 eV (root mean square; 4% of that gap), and 81 formation energies by 0.06, but 20 others, in which more than five atoms move over 0.5 Å, by 0.18 (15%). At the same structures, 16 r²SCAN levels differed in VASP by 0.04 eV, and 40 formation energies by 0.07 (root mean squares; 3 and 5% of the gap). From each method's conduction edge, 29 levels lay on average 0.57 eV higher in r²SCAN than in the RPA with G₀W₀'s edge, and 0.40 higher in HSE06 (19 and 14% of G₀W₀'s gap). DD-PBE0's and HISS's differed from the RPA's by 2 and 5% of it (root mean squares), though their gaps are 17% wider. Where the ionised vacancy barely stays at its site, how far it settles depends on the search. ", "lab_check": "We found no measured thermodynamic level or formation energy of this defect in an amorphous film, so those and their trends with composition are unchecked. In crystalline ZnO, each method makes the vacancy deep, with no stable +1 charge, as is observed. Its filled level's depth there was 32% (1.0 eV) less than its absorption peak's energy in HSE06, which misses our bar of 0.8 eV, and 9 to 11% less in DD-PBE0 and HISS. With no bar set, 53 neutral vacancies' filled levels in amorphous InGaZnO₄ were compared with the mean optical depths of states in two sorts of transistor, which were put down to vacancies only by comparison with DFT. On average HSE06's were 17 and 31% too shallow, DD-PBE0's 36 and 13% too deep, and HISS's within 15%. HSE06's gap of amorphous InGaZnO₄ is 21% under measured ones, and DD-PBE0's and HISS's are 8 to 9% over.", "cell": {"atoms": "In7 Ga21 Zn42 O84", "side_Å": 12.53, "film's_density_g/cm³": 5.44}, "site": "cell 1, site 88 (Ga2Zn), an O that was chosen at random, apart from its cell's others", "that_O_in_the_perfect_film": {"its_metals_(and_how_many_O_each_has)": "Ga at 1.82 Å (4 O), Ga at 1.90 Å (5 O), Zn at 2.02 Å (5 O)", "Bader_charge_e": -1.33, "electron's_potential_energy_over_the_mean_at_O_eV": 0.18, "atoms_within_3.5_Å_xyz": "O 0.00 0.00 0.00; Ga 0.20 -1.09 1.44; Ga -0.08 -0.14 -1.89; Zn -0.14 2.01 0.09; O 0.30 1.74 -1.91; O -1.39 -1.42 -2.01; O 1.74 -0.31 2.22; O -1.48 -0.92 2.27; O -2.07 2.00 0.99; Zn 2.53 1.18 1.24; O 1.55 -0.75 -2.55; Ga -2.70 0.34 1.53; O 1.31 2.75 1.14; O 0.87 -2.77 1.76; O 3.15 1.07 -0.71"}, "cell's_gap_eV": {"r²SCAN": 1.19, "HSE06": 2.36, "DD-PBE0": 3.43, "HISS": 3.23, "HSE06, relaxed": 2.4}, "calculated_static_permittivity_in_the_correction": 11.7, "charges": [{"charge": "+2", "starting_structures": "25", "has_settled_at_another_O_site": {"its_metals_(and_how_many_O_each_has)": "Zn at 1.83 Å (3 O), Ga at 1.84 Å (5 O), Zn at 1.96 Å (4 O)", "Bader_charge_e": -1.27, "electron's_potential_energy_over_the_mean_at_O_eV": 0.22}, "from_the_chosen_site_Å": 2.82, "film's_change": {"furthest_move": "Zn by 2.34 Å", "move_over_0.5_Å": "2 Zn and 3 O", "bonds_broken": "1 Ga–O and 3 Zn–O", "bonds_made": "1 Ga–O and 3 Zn–O"}, "atoms_within_3.5_Å_xyz": "Ga 1.28 1.33 0.01; O 1.17 0.40 1.60; O 0.00 1.70 -1.33; Zn -1.98 0.95 -1.32; O 2.83 0.47 -0.54; Zn 2.43 -1.17 1.31; O -1.79 -0.61 -2.34; O 1.31 -2.66 0.97; Zn -0.20 -1.40 -2.98; O 1.36 -0.16 -3.06", "formation_energy_eV": {"r²SCAN": 3.16, "HSE06": 3.44, "DD-PBE0": 4.38, "HISS": 4.35, "HSE06, relaxed": 3.5}, "of_which_the_images'_correction_in_r²SCAN_eV": 0.41, "formation_energy_at_the_chosen_site,_before_it_settles_eV": {"r²SCAN": 3.7, "HSE06": 3.99, "DD-PBE0": 4.94, "HISS": 4.91, "HSE06, relaxed": 4.05}}, {"charge": "+1", "starting_structures": "5, of which 1 gave electrons to the conduction band", "trapped_electrons": {"of_the_highest_filled_level": "Ga with 3 O has 37% (and gains 0.54 e)"}, "film's_change": {"furthest_move": "O by 0.50 Å"}, "trapped_electrons'_Kohn–Sham_level_eV": {"r²SCAN": -0.5, "HSE06": -1.01, "DD-PBE0": -1.94, "HISS": -1.5, "HSE06, relaxed": -1.1}, "formation_energy_eV": {"r²SCAN": 3.96, "HSE06": 4.07, "DD-PBE0": 4.57, "HISS": 4.68, "HSE06, relaxed": 4.1}, "of_which_the_images'_correction_in_r²SCAN_eV": 0.13}, {"charge": "0", "starting_structures": "38, of which 8 gave electrons to the conduction band and 1 trapped their charge elsewhere in the film", "trapped_electrons": {"in_a_bond_whose_level_is_mixed_with_r²SCAN's_highest_valence_state,_or_lies_under_it": "Ga with 3 O (and gains 0.61 e), Ga with 3 O (and gains 0.64 e)", "closest_of_those_metals": "Ga–Ga at 2.50 Å, against 3.48 in the perfect film"}, "film's_change": {"furthest_move": "Ga by 0.79 Å", "move_over_0.5_Å": "1 Ga and 2 O"}, "atoms_within_3.5_Å_xyz": "Ga 0.21 -0.48 -1.23; Ga 0.29 -1.17 1.17; O 0.33 1.41 -1.49; Zn -0.16 2.30 0.14; O -1.39 -0.86 2.10; O -1.24 -1.33 -2.03; O 1.72 -0.31 2.13; O -2.04 2.01 0.93; O 1.65 -0.77 -2.41; Ga -2.69 0.35 1.47; Zn 2.59 1.20 1.30; O 1.34 2.77 1.19; Ga 2.12 1.90 -1.91; O 3.23 1.06 -0.66; O 0.88 -2.80 1.84", "trapped_electrons'_Kohn–Sham_level_eV": {"HSE06": -2.09, "DD-PBE0": -3.08, "HISS": -2.75, "HSE06, relaxed": -2.09}, "formation_energy_eV": {"r²SCAN": 3.54, "HSE06": 3.36, "DD-PBE0": 3.41, "HISS": 3.64, "HSE06, relaxed": 3.35}}], "level_(+2/0)_from_the_conduction_edge_eV": {"r²SCAN": 0.19, "HSE06": -0.04, "DD-PBE0": -0.48, "HISS": -0.36, "HSE06, relaxed": -0.07}, "stable_charge_at_the_conduction_edge,_before_any_hop": {"r²SCAN": "+2", "HSE06": "0", "DD-PBE0": "0", "HISS": "0", "HSE06, relaxed": "0"}, "those_methods_agree_on_it": false, "levels_with_every_charge_at_the_chosen_site_eV": {"(+2/0)": {"r²SCAN": -0.08, "HSE06": -0.32, "DD-PBE0": -0.76, "HISS": -0.64, "HSE06, relaxed": -0.35}, "(+2/+1)": {"r²SCAN": 0.26, "HSE06": 0.07, "DD-PBE0": -0.37, "HISS": -0.23, "HSE06, relaxed": 0.05}, "(+1/0)": {"r²SCAN": -0.41, "HSE06": -0.71, "DD-PBE0": -1.16, "HISS": -1.05, "HSE06, relaxed": -0.74}}, "correlation_energy_U_there,_the_second_electron's_level_less_the_first's_eV": {"r²SCAN": -0.67, "HSE06": -0.78, "DD-PBE0": -0.79, "HISS": -0.82, "HSE06, relaxed": -0.8}, "notes": ["At charge +2, the film doesn't go back once the defect is undone, but in r²SCAN stays 0.19 eV over where it began.", "At charge +1, in r²SCAN, the highest filled level lies over the conduction edge or within 0.6 eV of it, so in a larger cell the band may take its electrons."], "note_on_the_runs": "A run of rough relaxations has up to four, with the time of all and the steps of the longest.", "run_times": ["rough r²SCAN relaxations of a search, in our DFT code, 25 runs (153 to 154 atoms): 42 to 461 s each on 8 vCPUs (AMD EPYC, Intel Xeon).", "relaxations with a learned potential, and not DFT, 2 runs (153 atoms): 4 to 6 s each on one shared H100.", "rough r²SCAN relaxations of a search, in our DFT code, 19 runs (153 to 154 atoms): 121 to 1,585 s each on 4 vCPUs (AMD EPYC, Intel Xeon).", "r²SCAN relaxation and single point, in our DFT code, 5 runs (153 to 154 atoms): 129 to 610 s each on 8 vCPUs (AMD EPYC, Intel Xeon).", "single points in HSE06, DD-PBE0, HISS, with the search for lower states, in our DFT code, 4 runs (153 atoms): 50 to 127 s each on one H100.", "HSE06 relaxation and single point, in our DFT code, 4 runs (153 atoms): 20 to 53 s each on one H100.", "the molecule O₂ in each method, in our DFT code (2 atoms): 270 s on 8 vCPUs (AMD EPYC).", "r²SCAN force constants by finite differences, in our DFT code (154 atoms): 146 s on 8 vCPUs (AMD EPYC).", "rough r²SCAN relaxations of a search, in our DFT code (154 atoms): 11 s on one H200.", "r²SCAN relaxation and single point, in our DFT code (154 atoms): 17 s on one H200.", "single points in HSE06, DD-PBE0, HISS, with the search for lower states, in our DFT code (154 atoms): 40 s on one H200.", "HSE06 relaxation and single point, in our DFT code (154 atoms): 32 s on one H200.", "single points in r²SCAN, HSE06, DD-PBE0, HISS, with the search for lower states, in our DFT code (154 atoms): 99 s on one H200.", "single points in HSE06, with the search for lower states, in our DFT code (154 atoms): 35 s on one H200."]}